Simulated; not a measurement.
{"formula": "Ca4CrN4", "space_group": "Pnma", "property": "orbital make-up of the electronic states", "method": {"name": "r²SCAN, with Löwdin's projections of the states", "program": "our DFT code", "known_error": "In our tests on 61 crystals, our DFT code and VASP agreed within 0.05 eV on a centre and 1 point on a share nine times in ten, but another choice of orbitals often changes a share by 10 to 60% of itself, and typically moves a centre by 0.1 eV, or by 0.3 for an early metal's d and 0.7 for a metal's p."}, "notes": ["Our DFT code projects the states on free atoms' orbitals, made orthogonal by Löwdin's method, and our own script averages over energy, so counts and shares are approximate.", "A shell's centre is the mean energy of the middle 80% of its filled states, over all its element's atoms, and its marks are the means around their 10% and 90% points. Its count includes its share of the bonds, so a formally empty shell has one too.", "What a shell has below the lowest energy that is counted, as in the 2s bands of N, O and F, is left out, so its count can be short.", "Energies are from the valence-band top, and states are counted down to −12 eV. A shell may have gaps between its marks, so its centre is a mean and needn't be a level. Weight in a distant band can pull a mark far out, and the centre too.", "The shares of the highest filled and the lowest empty state are means over any states that are degenerate with them. Those within 0.3 eV can differ, since a flatter band nearby can outweigh that state.", "The rest of the states lies in shells that aren't named, such as most elements' outer s, or in no orbital, as between the atoms. Most metals' empty p shells aren't projected on, so their neighbours' counts and shares take in part of that weight.", "The empty d shell of Ca is projected on for the shares, and not for the counts.", "The d shell of Ca is wide enough to take in part of the neighbours' states, so its weight in the filled states can be too high.", "The remaining notes are on the crystal's structure and ground state.", "The gap in r²SCAN is typically 20 to 30% too narrow, by our tests."], "values": {"filled_shells": {"Cr 3d": {"electrons_per_atom": 4.5, "centre_eV": -2.9, "lower_mark_eV": -4.3, "upper_mark_eV": -0.5}, "N 2p": {"electrons_per_atom": 4.5, "centre_eV": -2.25, "lower_mark_eV": -4.0, "upper_mark_eV": -0.4}}, "shares_within_0.3_eV_of_the_valence_band_top_percent": {"N 2p": 76, "Ca 3d": 16, "Cr 3d": 4, "the rest": 5}, "shares_within_0.3_eV_of_the_conduction_band_bottom_percent": {"Cr 3d": 56, "N 2p": 22, "Ca 3d": 18, "the rest": 5}, "shares_of_the_highest_filled_state_percent": {"N 2p": 83, "Ca 3d": 14, "the rest": 3}, "shares_of_the_lowest_empty_state_percent": {"Cr 3d": 45, "Ca 3d": 27, "N 2p": 24, "the rest": 4}}, "structure": {"cell": {"a": 11.094, "b": 4.902, "c": 10.912}, "sites": [["Ca", "4c", 0.0582, 0.25, 0.1122], ["Ca", "4c", 0.2266, 0.25, 0.4758], ["Ca", "4c", 0.3716, 0.25, 0.159], ["Ca", "4c", 0.4076, 0.25, 0.815], ["Cr", "4c", 0.1321, 0.25, 0.8516], ["N", "4c", 0.076, 0.25, 0.33], ["N", "4c", 0.1664, 0.25, 0.6986], ["N", "4c", 0.2375, 0.25, 0.9701], ["N", "4c", 0.4861, 0.25, 0.6059]], "relaxed_in": "r²SCAN", "starting_structure": "a calculated one from the Materials Project"}, "ground_state": {"method": "r²SCAN", "program": "our DFT code", "energy_above_hull_meV_per_atom": 48, "magnetic_order": "none"}, "run_times": {"this_property": ["Our DFT code, r²SCAN single point with density of states, 2 runs (36 atoms, 45 k-points, 300-point k-mesh for the density of states): 65 to 86 s each on 16 vCPUs (AMD EPYC).", "Of these, the runs added for the analysis of the shells (methods run: r²SCAN) used 23 vCPU-minutes.", "Of these, the runs added for the analysis of the band edges (methods run: r²SCAN) used 17 vCPU-minutes.", "A calculation may also rest on runs that weren't added for it."]}}